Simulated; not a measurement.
{"formula": "Y4Ni2GaGe4", "space_group": "C2/m", "property": "orbital make-up of the electronic states", "method": {"name": "r²SCAN, with Löwdin's projections of the states", "program": "our DFT code", "known_error": "In our tests on 61 crystals, our DFT code and VASP agreed within 0.05 eV on a centre and 1 point on a share nine times in ten, but another choice of orbitals often changes a share by 10 to 60% of itself, and typically moves a centre by 0.1 eV, or by 0.3 for an early metal's d and 0.7 for a metal's p."}, "notes": ["Our DFT code projects the states on free atoms' orbitals, made orthogonal by Löwdin's method, and our own script averages over energy, so counts and shares are approximate.", "A shell's centre is the mean energy of the middle 80% of its filled states, over all its element's atoms, and its marks are the means around their 10% and 90% points. Its count includes its share of the bonds, so a formally empty shell has one too.", "Energies are from the Fermi level, and states are counted down to −12 eV, or −17 for Y 4d, Ga 4s, Ga 4p, Ge 4s and Ge 4p. A shell may have gaps between its marks, so its centre is a mean and needn't be a level. Weight in a distant band can pull a mark far out, and the centre too.", "Densities of states are of both spins, and are converged to about 5%, except beside narrow peaks and in dips. Those at the Fermi level are averaged over about 0.1 eV, so beside a steep edge they take in its tail.", "The rest of the states lies in shells that aren't named, such as most elements' outer s, or in no orbital, as between the atoms. Most metals' empty p shells aren't projected on, so their neighbours' counts and shares take in part of that weight.", "The d shell of Y is wide enough to take in part of the neighbours' states, so its weight in the filled states and at the Fermi level can be too high."], "values": {"filled_shells": {"Y 4d": {"electrons_per_atom": 2.1, "centre_eV": -2.51, "lower_mark_eV": -7.6, "upper_mark_eV": -0.4}, "Ni 3d": {"electrons_per_atom": 8.9, "centre_eV": -1.99, "lower_mark_eV": -3.2, "upper_mark_eV": -0.8}, "Ga 4s": {"electrons_per_atom": 1.2, "centre_eV": -6.33, "lower_mark_eV": -9.1, "upper_mark_eV": -2.7}, "Ga 4p": {"electrons_per_atom": 2.1, "centre_eV": -2.66, "lower_mark_eV": -7.5, "upper_mark_eV": -0.7}, "Ge 4s": {"electrons_per_atom": 1.3, "centre_eV": -8.96, "lower_mark_eV": -10.6, "upper_mark_eV": -5.2}, "Ge 4p": {"electrons_per_atom": 3.1, "centre_eV": -2.93, "lower_mark_eV": -5.5, "upper_mark_eV": -0.8}}, "states_at_the_fermi_level_per_eV_per_atom": 0.32, "mean_states_per_eV_per_atom_in_ranges_from_the_fermi_level": {"−1.5 to 0 eV": 0.69, "−0.3 to 0 eV": 0.44, "0 to 0.3 eV": 0.28, "0 to 1.5 eV": 0.43}, "shares_at_the_fermi_level_percent": {"Y 4d": 44, "Ni 3d": 23, "Ge 4p": 20, "Ga 4p": 6, "Ge 4s": 2, "Ga 4s": 1, "the rest": 4}, "states_at_the_fermi_level_per_eV_per_atom_of_its_element": {"Y 4d": 0.39, "Ni 3d": 0.41, "Ga 4s": 0.019, "Ga 4p": 0.2, "Ge 4s": 0.014, "Ge 4p": 0.18}}, "structure": {"cell": {"a": 15.323, "b": 4.217, "c": 6.925, "beta": 107.99}, "sites": [["Y", "4i", 0.3485, 0, 0.0589], ["Y", "4i", 0.4088, 0, 0.6132], ["Ni", "4i", 0.2146, 0, 0.6519], ["Ga", "2a", 0, 0, 0], ["Ge", "4i", 0.0629, 0, 0.6662], ["Ge", "4i", 0.2073, 0, 0.2806]], "relaxed_in": "r²SCAN", "starting_structure": "a calculated one, made by putting other elements into a structure from the Materials Project or the Crystallography Open Database and relaxing it with the learned potential PET-OMat"}, "ground_state": {"method": "r²SCAN", "program": "our DFT code", "energy_above_hull_meV_per_atom": 12, "magnetic_order": "none"}, "notes_on_the_results": {"notes": ["Within 1.5 eV of the Fermi level the density of states, per eV and atom and averaged over about 0.1 eV, is highest (1.07) at −1.30 eV. Within 1.5 eV of the Fermi level it is lowest (0.28) at +0.15 eV."]}, "run_times": {"this_property": ["Our DFT code, r²SCAN single point with density of states (11 atoms, 486 k-points, 2,560-point k-mesh for the density of states): 96 s on 16 vCPUs (AMD EPYC)."]}}